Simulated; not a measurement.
{"property": "XPS core-level shifts at a defect", "host": "zinc-blende GaAs", "formula": "GaAs", "space_group": "F-43m", "defect": "Si on a site of Ga next to a vacancy of As", "symbol": "Si_Ga–v_As(0)", "charge": 0, "series": ["Core-level shifts of Si in zinc-blende GaAs", "Core-level shifts of the host's atoms around a guest on a site of Ga next to a vacancy of As in zinc-blende GaAs"], "method": "Every value is calculated by DFT, and not measured, in the plane-wave PAW program VASP 6.6.1. The cell has 216 sites, on a lattice from r²SCAN in our DFT code, with one mean-value k-point, a cutoff of 410 eV, a finer grid for the density than usual and the PAW files As_GW, Ga_GW and Si_GW. The Ga that gets a hole has Ga_d_GW instead, whose d shell is in the valence, both with the hole and without, but not in the relaxation or the table of atoms. The start is the lowest state of this charge in an earlier search of many sites, shapes and spins, in r²SCAN and HSE06. Its relaxation is in the meta-GGA r²SCAN, as a closed shell. That state's bonds, charges and core levels are used to choose at most three atoms, within 5.5 Å of the defect. On that structure, r²SCAN, the screened hybrid HSE06 and the GGA PBEsol give each one's binding energy as the difference of two total energies (ΔSCF), without and with a whole core hole. Its electron leaves the cell, the valence electrons relax, and the atoms and the other core electrons are held. The hole has no spin, and there is no spin–orbit coupling. Such an energy holds a constant of the PAW file, so only its shift is given, from a reference in the same supercell. Our own code aligns each cell with the perfect one by its far atoms' core levels, and takes out the potential of a charged defect's images, as Kumagai and Oba's point charges (Phys. Rev. B 89, 195205) in the crystal's calculated static permittivity. Bader charges are from critic2, with the smooth valence density summed in the whole density's basins, so they can differ from all-electron ones. The warm-ups start from neutral atoms' density, which in a charged cell draws a harmless warning from VASP's mixer (BRMIX).", "definitions": "A positive shift is to a higher binding energy. It's that between two peaks of one sample, with one Fermi level, in the limit of few defects. A defect that moves the Fermi level also moves all the peaks together, which isn't counted. A charged defect's own potential is counted, with no screening by free carriers or by a nearby defect of the other sign. The initial-state part is from the Kohn–Sham core level in the ground state, and the screening part is the rest, which is negative where the electrons screen the hole better than at the reference. The final state is the one that an SCF with a closed shell reached, and there are no satellites, widths or intensities. Few atoms lie beside a dilute defect, so a shift doesn't show that its peak could be seen. A small v is a vacancy.", "lab_check": "This method missed its lab check, whose mark was a mean miss of 25%. On 36 shifts of a host's atom with one or two known bonds changed, r²SCAN's mean miss was 0.63 eV, or 56% of the measured shifts' mean size (59% in HSE06 and 52% in PBEsol). Of the 34 that were measured at 0.3 eV or more, it gave 33 the right sign and 1 almost no shift, but it gave the smaller shift of Si–H in silicon the wrong sign. All are lines of O, C, Si, Ge or As, so no metal's line was checked, and none was measured at a lone defect in a bulk crystal. They are of the same bond at a surface, at an interface or in a film, where its strain, screening and charge differ. Our shift was too large in 13 of the 14 where our defect was charged (mostly O–H), and too small in 15 of the 22 where it was neutral. On 6 shifts between two forms of a guest, mostly in heavily doped or implanted samples, r²SCAN's mean miss was 2.55 eV (89%), with every sign right. Most of that miss is from two shifts in SiO₂ between forms of opposite charge, which it made about 2.5 times too large.", "known_error": "In our tests in r²SCAN, a cell about twice as large moved 35 shifts at 16 charged defects by a mean 0.02 eV (1.5% of their mean size) and at most 0.08, and 12 shifts at 6 neutral ones by a mean 0.04 eV (6%) and at most 0.15, at a deep defect in silicon. A cutoff of 600 eV with harder PAW files for the light elements moved 20 shifts by a mean 0.01 eV (0.7%). Like atoms' core levels in the perfect cells differ by up to 0.04 eV, and mostly by under 0.01, so a shift of under 0.1 eV means little. Searching 61 defects again, with three times the random moves, found a lower state at 7 of their 183 stable charges (4%).", "notes": ["Any electrons in the empty site are counted in its neighbours' Bader charges, and can be shared out unevenly among like atoms, so only their sum is reliable.", "With one k-point, atoms that should be alike beside a deep defect in silicon can differ in their places and shifts, and the most shifted of them is the one given. This host's narrow gap probably gives it the same error.", "In our tests on a few gas molecules, the frozen core of this PAW file for Si made Si 2p shifts about 10% larger than all-electron ΔSCF's in PySCF with bonds to F or Cl, and about 20% with bonds to O.", "This PAW file for As freezes the shallow 3d shell that holds the hole, which can put its shifts off, above all beside O or F. "], "lines": [{"line": "Si 2p", "atom": "Si1", "which": "the defect's own Si", "neighbours_in_r²SCAN": "3 As at 2.45 to 2.46 Å", "Bader_charge_in_r²SCAN_e": 0.63, "against": "the line of Si_Ga(+1) in the same crystal", "note": "With the hole the far atoms feel only part of the charge that they do of a hole in the perfect crystal (74% in PBEsol). So some charge may have fallen towards that hole, or another final state may lie close by, and this shift is less sure. With the hole in the reference the far atoms feel only part of the charge that they do of a hole in the perfect crystal (73% in PBEsol). So some charge may have fallen towards that hole, or another final state may lie close by, and this shift is less sure.", "shift_eV": {"r²SCAN": -1.46, "HSE06": -1.45, "PBEsol": -1.27}, "agreement_between_methods": "The three methods agree on the sign. They span 0.19 eV, or 14% of their mean size.", "parts_in_r²SCAN_eV": {"initial_state": -1.5, "screening": 0.04}, "alignment_and_images_included_in_r²SCAN_eV": -0.22, "reference_sites_in_r²SCAN": [{"neighbours": "4 As at 2.39 Å"}]}, {"line": "As 3d", "atom": "As6", "which": "the As whose bonds the defect changes most, or one of several such, which is on or near a site of its own, 2.5 Å from the nearest part of the defect", "neighbours_in_r²SCAN": "1 Si at 2.46 Å and 3 Ga at 2.46 to 2.47 Å", "Bader_charge_in_r²SCAN_e": -0.73, "against": "the line of As in the perfect crystal", "shift_eV": {"r²SCAN": 0.02, "HSE06": 0.01, "PBEsol": 0.01}, "agreement_between_methods": "The three methods agree that it's within 0.1 eV of zero. They span 0.01 eV.", "parts_in_r²SCAN_eV": {"initial_state": 0.06, "screening": -0.04}, "alignment_and_images_included_in_r²SCAN_eV": -0.05, "reference_sites_in_r²SCAN": [{"neighbours": "4 Ga at 2.45 Å", "Bader_charge_e": -0.67}]}, {"line": "Ga 2p", "atom": "Ga2", "which": "the Ga whose bonds the defect changes most, or one of several such, which is on or near a site of its own, 2.0 Å from the nearest part of the defect", "neighbours_in_r²SCAN": "3 As at 2.51 to 2.66 Å and 1 Ga at 2.77 Å", "Bader_charge_in_r²SCAN_e": 0.48, "against": "the line of Ga in the perfect crystal", "shift_eV": {"r²SCAN": -0.25, "HSE06": -0.2, "PBEsol": -0.23}, "agreement_between_methods": "The three methods agree on the sign. They span 0.05 eV, or 22% of their mean size.", "parts_in_r²SCAN_eV": {"initial_state": -0.12, "screening": -0.13}, "alignment_and_images_included_in_r²SCAN_eV": -0.05, "reference_sites_in_r²SCAN": [{"neighbours": "4 As at 2.45 Å", "Bader_charge_e": 0.67}]}], "structure_in_r²SCAN": {"shape": "One Si lies on a 4-fold site of Ga, with 3 As at 2.45 to 2.46 Å. A 4-fold site of As is empty, 2.20 Å from the Si. Of the host's other atoms, these have drawn together: Ga–Ga from 4.01 to 2.77 Å.", "largest_force_eV_per_Å": 0.02, "triplet_above_the_closed_shell_at_this_structure_and_k_point_eV": 1.14, "references": {"Si_Ga(+1)": "One Si lies on a 4-fold site of Ga, with 4 As at 2.39 Å."}, "primitive_cell_Å": ["2.8340 -2.8341 0.0000", "-2.8340 0.0000 -2.8340", "2.8340 2.8341 0.0000"], "supercell_matrix": [[3, 6, 3], [3, 0, 3], [3, 0, -3]], "nearest_image_Å": 17}, "run_times": ["r²SCAN relaxation in VASP, with core levels and a triplet's single point, 2 runs (215 to 216 atoms): 1,169 to 1,478 s each on 16 vCPUs (AMD EPYC, Intel Xeon).", "r²SCAN relaxation of the perfect cell in VASP, with core levels (216 atoms): 655 s on 16 vCPUs (AMD EPYC).", "r²SCAN single point in VASP, and its Bader charges in critic2, 3 runs (215 to 216 atoms): 976 to 1,143 s each on 16 vCPUs (AMD EPYC, Intel Xeon).", "r²SCAN single points without a core hole and with each, in VASP, from a semilocal warm-up, 5 runs (215 to 216 atoms): 717 to 1,759 s each on 16 vCPUs (AMD EPYC, Intel Xeon).", "HSE06 single point without a core hole, in VASP, from a semilocal warm-up, 5 runs (215 to 216 atoms): 1,531 to 2,547 s each on 16 vCPUs (AMD EPYC, Intel Xeon).", "HSE06 single point with a core hole, in VASP, from a semilocal warm-up, 6 runs (215 to 216 atoms): 1,613 to 2,628 s each on 16 vCPUs (AMD EPYC, Intel Xeon).", "PBEsol single points without a core hole and with each, in VASP, from a semilocal warm-up, 5 runs (215 to 216 atoms): 416 to 777 s each on 16 vCPUs (AMD EPYC, Intel Xeon).", "PBEsol single point without a core hole, in VASP, from a semilocal warm-up (216 atoms): 140 s on 16 vCPUs (Intel Xeon)."]}